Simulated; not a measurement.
{"formula": "SrSO4", "space_group": "Pnma", "property": "relaxed structure and ground state", "method": {"name": "LDA", "program": "dft", "in_general": "The crystal is relaxed with density functional theory in a plane-wave PAW code, using LDA, the local density approximation, with spin. DFT starts from a learned potential's guess (PET-MAD or PET-OMat) where that lies near the starting structure, and from the starting structure too where the guess goes far. A few collinear magnetic orders are tried wherever a moment survives, and the relaxation keeps the starting symmetry unless such an order lowers it. All this is at 0 K, for perfectly ordered crystals, without zero-point energy, spin–orbit coupling, a Hubbard U or long-range dispersion forces.", "caveats": ["Its PAW files were made for PBE, and in tests two programs' LDA formation energies typically differed by 0.01 eV per atom, and by 0.02 in oxides."]}, "structure": {"cell": {"a": 8.204, "b": 5.233, "c": 6.747}, "sites": [["Sr", "4c", 0.1832, 0.25, 0.1569], ["S", "4c", 0.0638, 0.25, 0.6846], ["O", "4c", 0.1987, 0.25, 0.5403], ["O", "4c", 0.4038, 0.25, 0.911], ["O", "8d", 0.0791, 0.0203, 0.8132]], "relaxed_in": "LDA", "starting_structure": "a measured one from the Crystallography Open Database", "before_relaxation": {"space_group": "Pnma", "cell": {"a": 8.355, "b": 5.346, "c": 6.867}, "sites": [["Sr", "4c", 0.1839, 0.25, 0.1582], ["S", "4c", 0.062, 0.25, 0.685], ["O", "4c", 0.1929, 0.25, 0.5418], ["O", "4c", 0.4048, 0.25, 0.9077], ["O", "8d", 0.0778, 0.0256, 0.8107]]}}, "values": {"volume_Å3_per_atom": 12.07, "density_g_per_cm3": 4.21, "formation_energy_eV_per_atom": -2.593, "band_gap_eV": 6.32, "least_direct_gap_eV": 6.39, "magnetic_order": "none"}, "measured": ["Measured at an unlisted temperature: a = 8.355 Å, b = 5.346 Å and c = 6.867 Å (Jacobsen et al., The Canadian Mineralogist 36, 1053, 1998; COD 9004483). The relaxed volume is 5.6% smaller. In the measured cell, the relaxed fractional coordinates put every atom within 0.05 Å of its measured place."], "notes_on_the_results": {"notes": ["Relaxed SrSO₄: space group Pnma, 24 atoms in the primitive cell, 12.07 Å³ per atom, 4.21 g/cm³", "Neighbours: Sr has 10 O at 2.46 to 2.90 Å [2 more O at 3.21 Å]. S has 4 O (1 at 1.46, 1 at 1.47 and 2 at 1.49 Å). O1 has 1 S at 1.47 Å and 3 Sr (1 at 2.59 and 2 at 2.90 Å). O2 has 1 S at 1.46 Å and 1 Sr at 2.46 Å. O3 has 1 S at 1.49 Å and 3 Sr (1 at 2.58, 1 at 2.63 and 1 at 2.75 Å).", "Formation energy: −2.593 eV per atom, from fcc Sr (space group Fm-3m), orthorhombic S₈ (space group Fddd) and O₂ molecules.", "Magnetism: no moments survive from a start with parallel spins.", "Band gap (LDA): 6.32 eV, indirect, from a point near k = (0, 0, 0.3) to Γ. At their nearest, the two edges' k-points lie 0.28 Å⁻¹ apart. The least direct gap is 6.39 eV, at Γ. Here k is in the reciprocal axes of the conventional cell."]}, "run_times": {"this_calculation": ["LDA single point, 2 runs (24 atoms): 10 s (144 k-points) and 13 s (36 k-points, spin-polarised) on 4 vCPUs (Intel Xeon).", "LDA relaxation (24 atoms, 36 k-points, 8 steps): 37 s on 4 vCPUs (Intel Xeon).", "LDA single point with band energies (24 atoms, 36 k-points, bands at 73 k-points): 8 s on 16 vCPUs (Intel Xeon).", "LDA single point with band energies, 2 runs (24 atoms, 36 k-points): 8 s (bands at 10 k-points) and 11 s (bands at 20 k-points) on 4 vCPUs (Intel Xeon).", "Together these used 7.4 vCPU-minutes."]}}